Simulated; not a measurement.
{"formula": "AcCuTh2N4", "space_group": "Cmcm", "property": "refractive index and optical absorption", "method": {"name": "r²SCAN by independent particles, moved to HSE06's gap, without excitons, local fields, phonons or spin–orbit coupling", "program": "dft", "known_error": "In our tests on 54 crystals with direct gaps over 1.2 eV, it missed the refractive index measured below the gap by 3% on average, while Abbe numbers were about a quarter too high, and absorption near the edge was often only half the measured."}, "notes": ["The onsets share the error of HSE06's gap. In our tests on 80 compounds of Cu or Ag, HSE06 missed the measured gap by 0.35 eV on average, and was usually too narrow.", "Coordinates of k are in the reciprocal axes of the conventional cell.", "The remaining notes are on the crystal's structure and ground state.", "The gap in r²SCAN is typically 20 to 30% too narrow, by our tests.", "With spin–orbit coupling a gap in r²SCAN is usually too narrow, so it needn't be nearer the real one than the gap without."], "caution": "Some of these results are doubtful; see the notes after them.", "structure": {"cell": {"a": 3.675, "b": 11.99, "c": 12.014}, "sites": [["Cu", "4c", 0, 0.1688, 0.25], ["Ac", "4c", 0, 0.8993, 0.25], ["Th", "8f", 0, 0.3676, 0.5598], ["N", "4a", 0, 0, 0], ["N", "4c", 0, 0.5557, 0.25], ["N", "8f", 0, 0.2638, 0.1118]], "relaxed_in": "r²SCAN", "starting_structure": "a calculated one from the Alexandria database"}, "values": {"refractive_index_at_long_wavelengths": 2.79, "electronic_permittivity": 7.8, "refractive_index_at_589_nm": 3.11, "refractive_index_at_589_nm_by_polarisation": {"along a": 3.19, "along b": 3.14, "along c": 2.99}, "birefringence_at_long_wavelengths": 0.095, "birefringence_at_589_nm": 0.194, "abbe_number": null, "onset_of_direct_absorption_at_1_per_μm_eV": 2.13, "onset_above_band_gap_eV": 0.36, "onset_of_direct_absorption_at_10_per_μm_eV": 3.23, "direct_absorption_at_589_nm_per_μm": 0.73, "efficiency_of_an_ideal_solar_cell_0.5_μm_thick_by_direct_absorption_percent": 18.1}, "ground_state": {"method": "r²SCAN", "program": "dft", "energy_above_hull_meV_per_atom": 0, "magnetic_order": "none"}, "notes_on_the_results": {"notes": ["Every transition is moved up by 0.51 eV, which makes the least direct gap 1.83 eV, as in HSE06. The band gap in HSE06 is 1.78 eV, and without phonons nothing is absorbed between the two.", "The transition across r²SCAN's least direct gap, at the zone-boundary point k = (0, 1, 0), is forbidden or nearly so: its Kane energy 2|p|²/m is under 0.01 eV. The first transition at that point whose mean Kane energy is 1 eV or more lies 1.07 eV higher.", "Direct absorption that is under 1 per μm, but can still matter in a thick piece, begins at the least direct gap of 1.83 eV.", "Some polarisation reaches 1 per μm at 2.05 eV, and at 2.20 eV all of them do, a spread of 0.15 eV. By axis, it is first reached at 2.20 eV along a, 2.11 eV along b and 2.05 eV along c.", "Up to 9 eV, the mean ε₂, smoothed by 0.1 eV, has peaks of 9.0 at 4.1 eV and 8.3 at 5.6 eV.", "Light of 589 nm lies above the direct gap, so the index there is the real part of a complex one, which we haven't tested and which can change fast with the wavelength. The mean index rises by 0.1734 from 656 to 486 nm, for an Abbe number of 12.2, which doesn't count, since the crystal absorbs at or near those wavelengths.", "Sunlight (AM1.5G) offers 20.3 mA/cm² above the band gap of 1.78 eV, of which a film 500 nm thick on a mirror, with no reflection at its front, absorbs 13.4 by direct transitions. With only the radiative loss of a perfect absorber with that gap, a film's efficiency would be 18.1%.", "Spin–orbit coupling, which is left out, narrows the band gap by 0.26 eV, but hardly changes the least direct one."]}, "run_times": {"this_property": ["HSE06 single point with band energies (16 atoms, 96 k-points, bands at 1 k-point): 40 s on 32 vCPUs (Intel Xeon).", "r²SCAN single point with independent-particle optics, 2 runs (16 atoms, 80 k-points): 61 s (1 k-point for the optics, 94 empty bands) and 12 min (126 empty bands, k·p interpolation between the k-points) on 4 vCPUs (Intel Xeon).", "Together these used 75 vCPU-minutes."]}}